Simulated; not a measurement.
{"what": "the Si 2p, N 1s and Ga 2p XPS lines at a defect", "defect": "a dangling bond on Si, backed by three N", "place": "1.0 Å into the amorphous Si₃N₄ from interface 2, the N face, (000-1), of GaN under Si₃N₄", "stack": "Si₃N₄ on the polar faces of GaN", "series": ["XPS lines: the dangling bonds of one stack, in a stack of Si₃N₄ on the polar faces of GaN", "XPS lines: the dangling bond left at site 168 in a stack of Si₃N₄ on the polar faces of Al₀.₂₅Ga₀.₇₅N, and in stacks of the same bonding, by the channel's share of Al"], "model": "The clean cell has 292 atoms and is 11.5 × 11.5 Å in the plane. It repeats 12 Å of GaN and 11 Å of amorphous Si₃N₄, with no vacuum. In the plane the GaN has r²SCAN's lattice constant (a = 3.184 Å). The film is one small network of about 3.0 g/cm³, which stands in for the glass. 10% of its atoms are H, which its band edges and permittivity leave out. Interface 1 has 13 Ga–N bonds to the film. Interface 2 has seven N–Si bonds to the film, with three threefold N atoms left unbonded to it. Both faces' bonding was chosen by counting electrons, to fill every bond and to offset the crystal's polarisation. In r²SCAN the highest filled level, which lies mostly on N in the film, is 0.4 eV over the channel's valence edge. The cell has one twofold N atom, five fourfold N atoms and one fivefold Si atom. The cell is one of 48 networks that were annealed by switching bonds under a model of springs, with 21 H atoms on chosen sorts of site. The learned potential PET-MAD relaxed the lowest, and r²SCAN chose among eight for a low energy, a clean gap, a small field in the channel and a usual density. The cell was aged until 47 anneals and pushes with PET-MAD proposed nothing that r²SCAN put 0.01 eV lower. r²SCAN then relaxed its atoms and its period. A real interface has many local structures, and this is only one.", "method": "XPS binding energies by ΔSCF in VASP 6.6.1, with plane waves to 420 eV and PAW potentials, in the screened hybrid HSE06, the meta-GGA r²SCAN and the GGA PBEsol, each self-consistent. A binding energy is the total energy with one core electron taken from one atom, less the ground state's, with the atoms held. The valence electrons relax about the hole. The hole is spherical and has no spin, and the other core electrons are frozen, so there are no multiplets, spin–orbit splittings, satellites or widths. The structures were relaxed beforehand in our DFT code's HSE06. The runs have the one k-point (¼, ¼, ¼). The electron leaves the cell, and the hole's periodic images are removed by this study's own solution of Komsa and Pasquarello's model, with the layers' calculated optical permittivities. That leaves a lone hole at its nearest interface, with the thick layer on each side going on for ever, and with any layer of under 8.5 Å between them as it is. No layer has free carriers. The defect has the lowest form that a search found near its site, from starts that were built by rule or proposed by learned potentials. It's named as it was built, and its bonds show what it became. Only a few of the added and near atoms have a hole. Most near ones were picked for a bond to an added atom or for the largest change of their potential in our DFT code, so they aren't typical. Each charge has the spin that a search for lower electronic states found in our DFT code, and keeps it with the hole. Of the charges that stayed at the defect, those given are up to three that HSE06 has lowest as the Fermi level crosses the gap of GaN, with the one at its top, and the neutral one of a bare O vacancy. None under −4 was tried, and those over +4 only for some impurities and added protons. The defect's own images are removed by that model too, with static permittivities, and its cell is lined up with the clean stack at the far atoms. The PAW files are Ga_d, H, N and Si_GW. VASP's warning from BRMIX comes once, as a charged cell's run starts from neutral atoms' densities, and is harmless there. Where mixing didn't settle, a run went on by direct minimisation, and any error from FEXCP is that first try's.", "known_errors": "Against measurements, this study's HSE06 values (r²SCAN's at metals) were off on average by 0.32 eV (28.4%) in 55 shifts of atoms at interfaces or defects (with the right sign in 50 of the 51 of 0.3 eV or more), 0.33 eV (12.1%) in 16 shifts between layers (with the right sign in 16 of the 16 of 0.3 eV or more) and 0.42 eV (42% of a typical shift of 1 eV) in 38 lines counted from another element's or from a metal's Fermi level. Our marks are 25% with nine right signs in ten for each of the first two groups, and 0.5 eV for the third. By those, the first misses. Without GeO₂'s values, whose miss led us to change Ge's PAW file, the first group was 0.29 eV (26.6%) off, and the first misses. 49 more measured values have no calculated one. A measured peak's assignment to a bonding is itself often inferred, and some were measured on another shell, as Ga's and Ge's 3d. Of the shifts in the first two groups, Si's 36 were 0.20 eV (10.8%) off; Ga's 6 were 0.39 eV (55%) off, too small. As a test of the frozen core, HSE06's shifts between gas molecules were set against all-electron ΔSCF in PySCF: Si 2p was, on average over 5 shifts, 0.26 eV (12%) too large; N 1s was, on average over 5 shifts, 0.07 eV (2%) off; Ga 2p was, on average over 2 shifts, 0.08 eV (5%) too large. In r²SCAN, a cell of twice the area moved six shifts in three clean stacks by up to 0.04 eV (4% of a shift of 1 eV), and a 4 × 4 mesh of k-points by up to 0.01. A shift between two layers includes this model's interface dipole. Its error can only be judged from the band offsets, which have the functional's own error too. In our DFT code's HSE06 its barrier for holes from amorphous Si₃N₄ into GaN, at its (0001) face, is 0.10 eV (23%) over the median of 4 laboratories' measurements, which span 1.6 eV. In our DFT code's HSE06 its barrier for holes from GaN into amorphous Si₃N₄, at its (000-1) face, is 0.51 eV (11% of the latter layer's calculated gap) under the median of 2 laboratories' measurements. Over this study's defects the size checks average 0.02, 0.03 and 0.07 eV at charges 0, ±1 and ±2 (about 9, 3 and 6% of the initial-state changes), though far-reaching forms have none. At ±3 and ±4, where few have one, the correction for the defect's images averages 0.4 eV (25%). No higher charge has one, so those are the least sure. ", "notes": ["An unpaired electron splits the lines of the atoms that it lies on, and the values are of the mean.", "No value is given where it wasn't run, as r²SCAN's hole had drawn electrons into an empty level. That is so in HSE06 for Si167 in charge 0.", "No value is given where the hole pulls an empty level under the filled ones, and draws electrons into it, which sudden photoemission need not do. That is so in r²SCAN and PBEsol for Si167 in charge 0."], "conventions": "A shift is positive where the binding energy is higher, and counts from a layer's mean line in the clean stack: Si 2p from that of the amorphous Si₃N₄ and N 1s and Ga 2p from that of the GaN. A mean line is that of the layer's regular inner atoms, with their mean initial state and the mean screening of up to three of them. A shift's initial-state part is that of the core's Kohn–Sham level in the ground state, and its final-state part is the rest, which comes from how the hole is screened. Each binding energy is calculated as a difference from the same line in a gas, and put on an absolute scale by the measured Si 2p at 107.3 eV in SiH₄ (as given in Ozaki, arXiv:1607.05544, 2016) and N 1s at 405.56 eV in NH₃ (as given in Huang, J. Chem. Theory Comput., 20, 7990, 2024). A shift uses no measured value. The valence edge of GaN is its bulk's, at the layer's middle in the clean stack, in each functional's own bands, and a crystal's includes spin–orbit coupling. Its distance from this cell's last filled level is our DFT code's, with r²SCAN's for PBEsol. A measurement from the Fermi level is higher by that level's height over the edge. An IAO charge is an atom's charge in our DFT code's intrinsic atomic orbitals, in HSE06, without the hole. Atoms keep their numbers in the clean stack. A depth counts from the plane that divides two layers, which an interface's own atoms can lie on either side of. Interface 1 is the Ga face, (0001), of GaN under Si₃N₄. Interface 2 is the N face, (000-1), of GaN under Si₃N₄. Added atoms follow the last. A change is an atom's binding energy with the defect, less its own in the clean stack. Places in Å count from the defect's centre, with z across the layers. A size check is what a cell of twice the area, relaxed again, would add to a line's initial-state part, going by the potential at that atom in our DFT code's HSE06. The values don't include it.", "mean_lines_of_the_clean_stack": [{"line": "Ga 2p", "layer": "GaN", "inner_atoms": 45, "of_which_a_hole_counts_in_the_mean": 1, "shift_eV": "the zero", "Ga 2p binding energy from the valence edge of GaN, less that of gaseous GaCl₃ from the vacuum, eV": {"HSE06": -11.12, "r²SCAN": -10.55, "PBEsol": -10.24}, "standard_deviation_of_their_initial_state_shifts_in_PBEsol_eV": 0.06, "slope_of_the_layer's_initial_state_shifts_along_z_in_PBEsol_eV_per_nm": -0.04, "part of the line that is screening by the other layers, in the continuum model, eV": 0.02}, {"line": "N 1s", "layer": "GaN", "inner_atoms": 45, "of_which_a_hole_counts_in_the_mean": 1, "shift_eV": "the zero", "N 1s binding energy from the valence edge of GaN, eV": {"HSE06": 395.25, "r²SCAN": 395.7, "PBEsol": 396.15}, "standard_deviation_of_their_initial_state_shifts_in_PBEsol_eV": 0.08, "slope_of_the_layer's_initial_state_shifts_along_z_in_PBEsol_eV_per_nm": -0.04, "part of the line that is screening by the other layers, in the continuum model, eV": 0.02}, {"line": "Si 2p", "layer": "amorphous Si₃N₄", "inner_atoms": 28, "of_which_a_hole_counts_in_the_mean": 3, "shift_eV": "the zero", "Si 2p binding energy from the valence edge of GaN, eV": {"HSE06": 100.07, "r²SCAN": 100.55, "PBEsol": 100.65}, "standard_deviation_of_their_initial_state_shifts_in_PBEsol_eV": 0.45, "slope_of_the_layer's_initial_state_shifts_along_z_in_PBEsol_eV_per_nm": 0.22, "part of the line that is screening by the other layers, in the continuum model, eV": -0.03}, {"line": "N 1s", "layer": "amorphous Si₃N₄", "inner_atoms": 38, "of_which_a_hole_counts_in_the_mean": 3, "shift_eV": {"HSE06": 0.13, "r²SCAN": 0.16, "PBEsol": 0.1}, "N 1s binding energy from the valence edge of GaN, eV": {"HSE06": 395.39, "r²SCAN": 395.87, "PBEsol": 396.26}, "standard_deviation_of_their_initial_state_shifts_in_PBEsol_eV": 0.32, "slope_of_the_layer's_initial_state_shifts_along_z_in_PBEsol_eV_per_nm": 0.22, "part of the line that is screening by the other layers, in the continuum model, eV": -0.03}], "the_same_atoms_in_the_clean_stack": [{"atom": "Si167", "place": "1.0 Å into the amorphous Si₃N₄ from interface 2", "bonds_angstrom": {"H168": 1.477, "N259": 1.752, "N8": 1.752, "N248": 1.802}, "iao_charge": 1.28, "Si 2p shift, eV": {"HSE06": -0.22, "r²SCAN": -0.24, "PBEsol": -0.23}, "parts_of_PBEsol's_shift_eV": {"initial_state": -0.18, "final_state": -0.05}}, {"atom": "N7", "place": "0.8 Å into the GaN from interface 2", "bonds_angstrom": {"Ga19": 1.868, "Ga20": 1.873, "Ga25": 1.877}, "bond_angles_degrees": [108, 113, 114], "iao_charge": -0.92, "N 1s shift, eV": {"HSE06": -0.9, "r²SCAN": -0.85, "PBEsol": -0.82}, "parts_of_PBEsol's_shift_eV": {"initial_state": -0.83, "final_state": 0.01}}, {"atom": "Ga20", "place": "1.4 Å into the GaN from interface 2", "bonds_angstrom": {"N7": 1.873, "N35": 1.963, "N8": 1.97, "N4": 1.992}, "iao_charge": 0.85, "Ga 2p shift, eV": {"HSE06": 0.01, "r²SCAN": 0.02, "PBEsol": 0.02}, "parts_of_PBEsol's_shift_eV": {"initial_state": -0.01, "final_state": 0.03}}], "with_the_defect": [{"charge": "+1", "net_spin_moment_mu_B": 0, "Fermi levels at which our DFT code's HSE06 has it lowest of the charges that stayed at the defect, in eV over the valence edge of GaN where that layer comes nearest, in a gap of 3.21 eV": [0.0, 3.06], "place": "0.6 Å into the amorphous Si₃N₄ from interface 2", "new_bonds_angstrom": {"N7–Si167": 1.94}, "atoms_with_a_hole": [{"atom": "Si167", "which": "0.0 Å from the defect's centre", "place": "0.6 Å into the amorphous Si₃N₄ from interface 2", "bonds_angstrom": {"N259": 1.722, "N248": 1.754, "N8": 1.776, "N7": 1.936}, "iao_charge": 1.46, "Si 2p shift, eV": {"HSE06": 0.79, "r²SCAN": 0.73, "PBEsol": 0.71}, "parts_of_PBEsol's_shift_eV": {"initial_state": 0.91, "final_state": -0.2}, "change_eV": {"HSE06": 1.01, "r²SCAN": 0.97, "PBEsol": 0.94}, "parts_of_PBEsol's_change_eV": {"initial_state": 1.1, "final_state": -0.16}, "size_check_eV": 0.03}, {"atom": "N7", "which": "1.9 Å from the defect's centre", "place": "0.6 Å into the GaN from interface 2", "bonds_angstrom": {"Si167": 1.936, "Ga20": 1.976, "Ga25": 1.998, "Ga19": 2.117}, "iao_charge": -0.89, "N 1s shift, eV": {"HSE06": 0.94, "r²SCAN": 0.91, "PBEsol": 0.84}, "parts_of_PBEsol's_shift_eV": {"initial_state": 0.95, "final_state": -0.11}, "change_eV": {"HSE06": 1.84, "r²SCAN": 1.76, "PBEsol": 1.66}, "parts_of_PBEsol's_change_eV": {"initial_state": 1.78, "final_state": -0.12}, "size_check_eV": 0.02}, {"atom": "Ga20", "which": "2.5 Å from the defect's centre", "place": "1.6 Å into the GaN from interface 2", "bonds_angstrom": {"N35": 1.854, "N4": 1.962, "N7": 1.976, "N8": 1.989}, "iao_charge": 0.84, "Ga 2p shift, eV": {"HSE06": 0.93, "r²SCAN": 0.91, "PBEsol": 0.85}, "parts_of_PBEsol's_shift_eV": {"initial_state": 0.94, "final_state": -0.09}, "change_eV": {"HSE06": 0.92, "r²SCAN": 0.89, "PBEsol": 0.84}, "parts_of_PBEsol's_change_eV": {"initial_state": 0.95, "final_state": -0.11}, "size_check_eV": 0.03}], "near_atoms_angstrom": {"Si167": [0.0, 0.0, 0.0], "N259": [-1.5, -0.16, -0.82], "N248": [1.27, 0.47, -1.11], "N8": [-0.3, 1.11, 1.35], "N7": [0.42, -1.49, 1.16], "Ga20": [-0.95, -0.55, 2.23], "Si195": [-1.27, -0.23, -2.53], "Si219": [2.87, 0.8, -0.51], "Ga26": [1.38, 1.79, 2.04], "Si188": [-2.76, -1.25, -0.27], "Si189": [0.93, 0.42, -2.88], "N10": [2.74, 0.64, 1.27], "Ga25": [2.29, -1.23, 1.82], "N235": [0.21, -1.14, -2.97], "N4": [-2.67, -1.11, 1.46], "H184": [1.39, -2.67, -1.37], "N273": [-0.75, 1.31, -3.1]}, "PBEsol's initial-state changes of the near atoms' lines, with no hole, eV": {"Si167 2p": 1.1, "N259 1s": 0.25, "N248 1s": 0.57, "N8 1s": 0.34, "N7 1s": 1.78, "Ga20 2p": 0.95, "Si195 2p": 0.3, "Si219 2p": 0.23, "Ga26 2p": 0.31, "Si188 2p": 0.28, "Si189 2p": 0.44, "N10 1s": 0.32, "Ga25 2p": 0.77, "N235 1s": 0.35, "N4 1s": 0.42, "N273 1s": 0.23}}, {"charge": "0", "net_spin_moment_mu_B": 1, "hirshfeld_spins_in_dft's_HSE06": {"Si167": 0.56}, "Fermi levels at which our DFT code's HSE06 has it lowest of the charges that stayed at the defect, in eV over the valence edge of GaN where that layer comes nearest, in a gap of 3.21 eV": [3.07, 3.21], "place": "1.0 Å into the amorphous Si₃N₄ from interface 2", "atoms_with_a_hole": [{"atom": "Si167", "which": "0.0 Å from the defect's centre", "place": "1.0 Å into the amorphous Si₃N₄ from interface 2", "bonds_angstrom": {"N259": 1.761, "N8": 1.763, "N248": 1.815}, "bond_angles_degrees": [109, 111, 113], "iao_charge": 1.09, "size_check_eV": 0.0}, {"atom": "N7", "which": "3.6 Å from the defect's centre", "place": "0.8 Å into the GaN from interface 2", "bonds_angstrom": {"Ga19": 1.869, "Ga20": 1.873, "Ga25": 1.877}, "bond_angles_degrees": [108, 113, 114], "iao_charge": -0.92, "N 1s shift, eV": {"HSE06": -0.9, "r²SCAN": -0.85, "PBEsol": -0.82}, "parts_of_PBEsol's_shift_eV": {"initial_state": -0.83, "final_state": 0.01}, "change_eV": {"HSE06": 0.0, "r²SCAN": 0.0, "PBEsol": 0.0}, "parts_of_PBEsol's_change_eV": {"initial_state": 0.0, "final_state": 0.0}, "size_check_eV": 0.0}, {"atom": "Ga20", "which": "3.0 Å from the defect's centre", "place": "1.4 Å into the GaN from interface 2", "bonds_angstrom": {"N7": 1.873, "N35": 1.965, "N8": 1.978, "N4": 1.991}, "iao_charge": 0.84, "Ga 2p shift, eV": {"HSE06": 0.0, "r²SCAN": 0.0, "PBEsol": 0.0}, "parts_of_PBEsol's_shift_eV": {"initial_state": 0.01, "final_state": -0.01}, "change_eV": {"HSE06": -0.01, "r²SCAN": -0.02, "PBEsol": -0.02}, "parts_of_PBEsol's_change_eV": {"initial_state": 0.02, "final_state": -0.04}, "size_check_eV": 0.0}], "near_atoms_angstrom": {"Si167": [0.0, 0.0, 0.0], "N259": [-1.27, -1.11, -0.51], "N8": [0.06, 0.04, 1.76], "N248": [1.59, -0.44, -0.75], "Si195": [-0.88, -1.37, -2.16], "N273": [-0.35, 0.18, -2.72], "Si189": [1.34, -0.69, -2.48], "Ga20": [-0.39, -1.78, 2.41], "Ga23": [-1.32, 1.31, 2.42], "Ga26": [1.77, 0.61, 2.46], "Si219": [3.19, -0.34, -0.09], "Si188": [-2.36, -2.34, 0.13], "H163": [-0.77, 3.18, 0.88], "N235": [0.62, -2.25, -2.56], "H174": [2.18, 2.56, 0.92], "N10": [3.11, -0.55, 1.69], "N7": [0.92, -2.99, 1.82]}, "PBEsol's initial-state changes of the near atoms' lines, with no hole, eV": {"Si167 2p": 0.15, "N259 1s": 0.05, "N8 1s": 0.09, "N248 1s": 0.06, "Si195 2p": 0.03, "N273 1s": 0.09, "Si189 2p": 0.02, "Ga20 2p": 0.02, "Ga23 2p": -0.01, "Ga26 2p": 0.0, "Si219 2p": -0.01, "Si188 2p": -0.02, "N235 1s": 0.02, "N10 1s": 0.0, "N7 1s": 0.0}}], "agreement_of_the_functionals_on_the_changes": {"margin": 0.1, "all methods": {"on_each_atom's_sign": {"agree": 3, "disagree": 0, "too_close_to_tell": 2}, "on_each_pair's_order": {"agree": 8, "disagree": 0, "too_close_to_tell": 2}}, "r²SCAN against HSE06": {"on_each_atom's_sign": {"agree": 3, "disagree": 0, "too_close_to_tell": 2}, "on_each_pair's_order": {"agree": 8, "disagree": 0, "too_close_to_tell": 2}, "mean_difference": -0.032, "mean_absolute_difference_as_percent_of_the_mean_size": 4.2, "mean_absolute_difference_in_changes_between_atoms_as_percent_of_their_mean_size": 4.0}, "PBEsol against HSE06": {"on_each_atom's_sign": {"agree": 3, "disagree": 0, "too_close_to_tell": 2}, "on_each_pair's_order": {"agree": 8, "disagree": 0, "too_close_to_tell": 2}, "mean_difference": -0.068, "mean_absolute_difference_as_percent_of_the_mean_size": 9.0, "mean_absolute_difference_in_changes_between_atoms_as_percent_of_their_mean_size": 9.1}}, "median minutes for one hole on 32 CPUs, with each functional starting from the last one's orbitals": {"PBEsol": 6.2, "r²SCAN": 6.5, "HSE06": 49.7}, "run_times": ["single points of the ground state in VASP, in PBEsol, then r²SCAN, then HSE06, 3 runs (291 to 292 atoms): 4,773 to 10,401 s each on 32 vCPUs (Intel Xeon).", "single points with a core hole in VASP, in PBEsol, then r²SCAN, then HSE06, 16 runs (291 to 292 atoms): 1,924 to 8,149 s each on 32 vCPUs (AMD EPYC, Intel Xeon).", "single points with a core hole in VASP, in PBEsol, then r²SCAN (291 atoms): 1,654 s on 32 vCPUs (Intel Xeon)."]}